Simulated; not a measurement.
{"formula": "Cu2HgSnTe4", "space_group": "I-42m", "property": "point defect", "of": {"defect": "Al on Sn's site"}, "method": {"name": "HSE06 supercell at one k-point, with the atoms held where r²SCAN+rVV10 left them after a search in PBEsol, and corrected for its size", "program": "VASP 6.6.1, with our DFT code for the band gap and the permittivities, and pydefect 0.10.1 for the correction", "known_error": "Only two deep acceptors' levels were checked, which were 0.06 and 0.13 eV deeper than measured; those tests had no host whose gap r²SCAN closes."}, "notes": ["Charges from +1 to −1 were calculated, in a supercell of 48 atoms whose images lie 11.6 Å apart. There, at one mean-value k-point, away from Γ, VASP relaxed six defect structures with PBEsol, and then, with r²SCAN+rVV10, the best at each charge that the defect held. A relaxation stops, often at its first step in the second functional, once it is predicted to gain under 4 meV more in the first or 8 meV in the second, and that gain is counted. One that runs out of steps may have up to 50 meV left. The size correction (after Kumagai and Oba) uses a static permittivity of 13.0 to 14.7 by axis, from our DFT code's perturbation theory with r²SCAN. That functional gives this crystal next to no gap, so the permittivity is a rough one, from a coarse k-mesh that avoids the points of high symmetry, and with the response to a field in HSE06.", "A shallow level's depth isn't the hybrid's own, since the model takes its mass and permittivity from the study in r²SCAN.", "The remaining notes are on the crystal's structure and ground state.", "r²SCAN+rVV10 puts Cu's and Ag's filled d levels too high, so such a compound's gap is typically 0.6 to 1.1 eV too narrow, and can close."], "caution": "Some of these results are doubtful; see the notes after them.", "structure": {"cell": {"a": 6.22, "c": 12.295}, "sites": [["Cu", "4d", 0, 0.5, 0.25], ["Hg", "2a", 0, 0, 0], ["Sn", "2b", 0, 0, 0.5], ["Te", "8i", 0.2476, 0.2476, 0.3574]], "relaxed_in": "r²SCAN+rVV10", "starting_structure": "a calculated one from the Materials Project"}, "values": {"host_band_gap_eV": 0.39, "stable_charges": [0, -1], "transition_levels": [{"charges": "0/-1", "above_valence_band_eV": 0.03, "below_conduction_band_eV": 0.36, "kind": "shallow acceptor"}]}, "ground_state": {"method": "r²SCAN+rVV10", "program": "our DFT code", "energy_above_hull_meV_per_atom": 2, "magnetic_order": "none"}, "notes_on_the_results": {"notes": ["VASP then ran HSE06 on two of the defect's structures and on the perfect cell, with the atoms held. Those are the states that were stable in r²SCAN or might become so, and the hybrid hasn't tested any other charge. The valence-band top is the perfect cell's highest level, moved by r²SCAN's step from its k-point to the true top, and the gap of 0.4 eV is HSE06's by our DFT code. Spin–orbit coupling is left out, and may narrow that gap by up to a few tenths of an eV.", "As the Fermi level rises through the gap, the defect's charge goes from 0 to −1. (0/−1) is shallow: no deeper state of its hole was found, and a hydrogen-like model with a calculated band mass of 0.36 free-electron masses binds it by roughly 0.025 eV. No positive state was found to be stable in the gap.", "Counting from the valence-band top, the study from r²SCAN+rVV10's energies, in the same gap, has (0/−1) shallow, about 0.025 eV from the valence-band top by a hydrogen-like model.", "At a charge of −1, it has 4 Te at 2.63 Å, where Sn had 4 Te at 2.80 Å.", "In HSE06 some of the charge is in a band at a charge of 0, so that state is left out.", "These further numbers aren't settled. A state at a charge of 0 isn't counted, since some of the charge is in a band. If it is counted, then by HSE06's own states, at 0 and −1, (0/−1) lies 0.07 eV above the valence-band top. The energy of so spread a hole depends on the cell. At its one k-point, the perfect crystal's highest filled level lies 0.14 eV below the valence-band top, and the hole gains up to 0.09 eV by exchange with itself.", "With so narrow a gap in r²SCAN the bands are far from parabolic, so the band mass is rough, and so is a shallow level's depth. Only the nearest neighbours are listed, so longer bonds may be left out.", "In r²SCAN+rVV10 the crystal's bands meet or nearly do, so its step to the valence-band top is rough."]}, "run_times": {"this_property": ["Our DFT code, r²SCAN single point, 2 runs (8 atoms): 10 s (36 k-points) and 32 s (392 k-points) on 4 vCPUs (Intel Xeon).", "Our DFT code, r²SCAN single point with band energies, 2 runs (8 atoms, 200 k-points): 13 s (bands at 100 k-points) and 20 s (bands at 301 k-points) on 16 vCPUs (AMD EPYC).", "Our DFT code, r²SCAN single point with band energies, 2 runs (8 atoms): 13 s (75 k-points, bands at 4 k-points) and 23 s (200 k-points, bands at 7 k-points) on 4 vCPUs (Intel Xeon).", "Our DFT code, HSE06 single point with band energies, 2 runs (8 atoms, 75 k-points): 35 s (bands at 1 k-point) and 80 s (bands at 3 k-points) on 16 vCPUs (AMD EPYC).", "Our DFT code, HSE06 single point (8 atoms, 75 k-points): 46 s on 16 vCPUs (AMD EPYC).", "Our DFT code, r²SCAN DFPT permittivity and Born charges with their ground state, stopped by an error (8 atoms, 32 k-points): 17 s on 16 vCPUs (AMD EPYC).", "Our DFT code, HSE06 DFPT permittivity and Born charges with their ground state (8 atoms, 32 k-points): 32 min on 16 vCPUs (AMD EPYC).", "Our DFT code, r²SCAN DFPT Γ-point phonons with their ground state (8 atoms, 32 k-points): 43 min on 4 vCPUs (Intel Xeon).", "pydefect, finite-size charge corrections, 6 runs: 2 to 4 s each on 4 vCPUs (AMD EPYC), summing to 18 s.", "Its runs, timed or not, include those on the perfect crystal, and the semilocal search for the defect's structures."]}}